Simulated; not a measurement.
{"formula": "HfSnMoO6", "space_group": "P4_2nm", "property": "relaxed structure and formation energy", "method": {"name": "r²SCAN", "program": "dft", "known_error": "On oxides and halides in our tests, it missed measured formation enthalpies by 0.07 eV per atom and volumes by 1% on average. Its competing phases and elements may have used one too. Put on one zero, their energies agreed within 0.13 meV per atom in nine of ten, but about one magnetic run in fifty ended in another state."}, "notes": ["A learned potential took the relaxation's first steps, and DFT finished it. No distortion of lower symmetry was looked for, except any that an order of spins or orbitals brings, so the crystal may be unstable against one.", "The values with spin–orbit coupling rest on a further run, with no atom moved and the spins started along c. All the others leave it out.", "The hull is built from a list of measured and predicted phases of these elements, in the same method. Most of those were relaxed by a learned potential and then loosely by DFT, which in a few left the potential's cell as it was.", "In our tests the cohesive energies of 22 transition metals missed by 0.4 eV per atom on average, and a compound carries its elements' errors in proportion.", "A label such as O1 counts that element's sites, in the structure's order.", "Our list of phases has no other structure of this formula, so none was compared.", "Its gap is called direct or indirect in the zone of the magnetic cell, which is twice as large as the crystal's primitive cell and folds its bands.", "r²SCAN can choose the wrong magnetic order, or give one to a crystal that really has none."], "caution": "Some of these results are doubtful; see the notes after them.", "values": {"formation_energy_eV_per_atom": -2.496, "energy_above_hull_meV_per_atom": 97, "cohesive_energy_eV_per_atom": 6.08, "band_gap_eV": 0.46, "gap_is_direct": false, "least_direct_gap_eV": 0.5, "density_g_per_cm3": 7.47, "volume_Å3_per_atom": 12.09, "magnetic_order": "antiferromagnetic", "kind_of_order_is_decided_in_this_method": true, "net_moment_μB_per_formula_unit": 0.0, "formation_energy_with_spin_orbit_eV_per_atom": -2.492, "band_gap_with_spin_orbit_eV": 0.45, "dimensions_of_bonding": 3, "is_polar": true, "nearest_neighbours_Å": {"Mo–O": 2.01, "Sn–O": 2.05, "Hf–O": 2.06}, "neighbours": {"Hf": "6 O (2 at 2.06, 2 at 2.07 and 2 at 2.13 Å) [HfO₆ octahedron, angles 80 to 100°]", "Sn": "6 O (2 at 2.05, 2 at 2.08 and 2 at 2.09 Å) [SnO₆ octahedron, angles 77 to 101°]", "Mo": "6 O (2 at 2.01, 2 at 2.04 and 2 at 2.06 Å) [MoO₆ octahedron, angles 79 to 101°]", "O1": "1 Mo at 2.04 Å, 1 Hf at 2.07 Å and 1 Sn at 2.08 Å", "O2": "1 Sn at 2.05 Å, 1 Hf at 2.06 Å and 1 Mo at 2.06 Å", "O3": "1 Mo at 2.01 Å, 1 Sn at 2.09 Å and 1 Hf at 2.13 Å"}, "shortest_distances_of_other_pairs_Å": {"Hf–Mo": 3.16, "Sn–Mo": 3.2, "Hf–Sn": 3.23}, "lowest_mixture_of_other_formulas": [{"formula": "HfO2", "space_group": "P2_1/c", "share_of_atoms": 0.333, "formation_energy_eV_per_atom": -3.802, "structure_is_from": "the Materials Project"}, {"formula": "MoO2", "space_group": "P2_1/c", "share_of_atoms": 0.333, "formation_energy_eV_per_atom": -2.11, "structure_is_from": "the Materials Project"}, {"formula": "SnO2", "space_group": "P4_2/mnm", "share_of_atoms": 0.333, "formation_energy_eV_per_atom": -1.869, "structure_is_from": "the Materials Project"}], "energy_above_that_mixture_meV_per_atom": 97}, "structure": {"cell": {"a": 4.765, "c": 9.585}, "sites": [["Hf", "2a", 0, 0, 0], ["Sn", "2a", 0, 0, 0.3367], ["Mo", "2a", 0, 0, 0.6702], ["O", "4c", 0.1929, 0.1929, 0.5058], ["O", "4c", 0.1963, 0.1963, 0.8353], ["O", "4c", 0.2019, 0.2019, 0.1706]], "relaxed_in": "r²SCAN", "before_relaxation": {"source": "a calculated one from the Alexandria database", "space_group": "P4_2nm", "cell": {"a": 4.824, "c": 9.703}, "sites": [["Hf", "2a", 0, 0, 0], ["Sn", "2a", 0, 0, 0.3365], ["Mo", "2a", 0, 0, 0.6696], ["O", "4c", 0.1947, 0.1947, 0.5042], ["O", "4c", 0.1954, 0.1954, 0.837], ["O", "4c", 0.199, 0.199, 0.1692]]}}, "notes_on_the_results": {"notes": ["Through its 6 O, Hf shares edges with 1 Sn and 1 Mo, and corners with 4 Sn and 4 Mo. Through its 6 O, Sn shares edges with 1 Hf and 1 Mo, and corners with 4 Hf and 4 Mo. Through its 6 O, Mo shares edges with 1 Hf and 1 Sn, and corners with 4 Hf and 4 Sn.", "The formation energy is relative to hcp Hf, grey Sn, bcc Mo and O₂ molecules.", "Without a U, the gap in r²SCAN of a compound with moments on an open d shell can be several times too narrow."]}, "run_times": {"relaxation_and_ground_state": ["The learned potential PET-MAD, first guess at the structure, which DFT may not use (18 atoms): 18 s on 4 vCPUs (AMD EPYC).", "r²SCAN single point, 7 runs (18 atoms): from 12 s (100 k-points, light settings) to 42 s (192 k-points, spin-polarised) on 4 vCPUs (AMD EPYC), summing to 3.1 min.", "r²SCAN single point, 9 runs (spin-polarised): from 16 s (18 atoms, 200 k-points) to 65 s (36 atoms, 100 k-points) on 16 vCPUs (AMD EPYC), summing to 4.9 min.", "r²SCAN relaxation, 3 runs (spin-polarised): from 31 s (18 atoms, 192 k-points, 6 steps) to 84 s (36 atoms, 75 k-points, 5 steps) on 16 vCPUs (AMD EPYC), summing to 2.6 min.", "r²SCAN single point with band energies, 3 runs (36 atoms, spin-polarised): from 25 s (32 k-points, bands at 10 k-points) to 71 s (100 k-points, bands at 35 k-points) on 16 vCPUs (AMD EPYC), summing to 2.2 min.", "r²SCAN+SOC single point with band energies (36 atoms, 32 k-points, bands at 10 k-points): 4.6 min on 16 vCPUs (AMD EPYC).", "Together these used 4.1 vCPU-hours."]}}